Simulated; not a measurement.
{"property": "core-level binding energies and their shifts (XPS)", "surface": "bare Cu(111)", "species": "NH (imidogen), adsorbed whole. Its N is bonded to 3 Cu of the surface, in a hollow with no atom of the next layer beneath it.", "structure_from": "r²SCAN+rVV10 in our DFT code relaxed it, after a search with a learned potential. It's the lowest structure found in which the adsorbate stays whole, and its reactions, which may lead lower, weren't searched for. In that functional it lies at -3.84 eV from the clean slab and the free adsorbate.", "series": ["Core levels after adsorption of NHx on bare Cu(111), changing the number of H", "Core levels after adsorption of NH on the close-packed faces of bare metals, changing the metal", "Core levels after adsorption of NH on the metals, nitrides and oxides that meet in selective deposition, changing the surface"], "slab": "The slab was cut from the bulk crystal, with 4 atomic layers. The lowest 2 are held at the bulk's places. Here its cell has 64 Cu, N and H in all, on 0.88 nm², which makes 1.14 of the added species per nm².", "definition": "A binding energy is the energy that takes one electron out of that atom's core shell, with the other electrons relaxed and the nuclei held, as in the main line of an X-ray photoelectron spectrum (XPS). It counts from the Fermi level. For a shift from a gas, the clean face's work function is added. A shift is this line less the other, so that a positive one is a higher binding energy. Its initial-state part is the change in the depth of the shell's Kohn–Sham level without a hole, and its final-state part is the rest, which is negative where the hole is better screened. Satellites, multiplets and vibrations are left out.", "method": "Plane-wave PAW DFT in VASP 6.6.1, in r²SCAN, RPBE and PBEsol, all on that one structure, with a cutoff of 450 eV, real-space projectors, Gaussian smearing of 0.15 eV, a shifted 4×4 mesh, and the Coulomb kernel cut off across the vacuum. The PAW files are Cu, N_GW and H. Each energy is the difference of two self-consistent total energies, with and without the hole (ΔSCF). The hole is spherical and has no spin, and the rest of the core is frozen. The runs have no spin. The electron goes to the Fermi level. Our own classical correction, for a charge and its mirror image with the calculated dipole, takes out the repulsion of the hole's periodic images. Charges are Bader's, from critic2, and count the hole's own. They're only a rough guide to a shift, since a hole makes its atom's basin swell, and the border between two atoms of one element moves easily. So a species' gain of Bader electrons overstates what the hole draws from the slab, most of all where its atom is bonded to the surface. A bond here is a distance within about 0.4 Å of the sum of two covalent radii.", "scale": "The calculation gives only differences, so each functional is made to match one measured line of each element, which no shift depends on: N 1s at 405.52 eV in NH3 gas (as given by Jana and Herbert, 2023); Cu 2p3/2 at 932.7 eV from the Fermi level in copper (as given by the X-Ray Data Booklet).", "known_errors": "Our lab check was on faces of metals, clean and with atoms or small molecules. r²SCAN missed 19 measured shifts of the substrate's own top atoms by 0.07 eV on average, or 20% of their mean size (RPBE by 0.06 eV and PBEsol by 0.06 eV), and by 0.1 at most, and had the right sign in 15 of the 15 of 0.2 eV or more. It missed 34 binding energies by 0.20 eV on average, or 0.05% (RPBE by 0.26 eV and PBEsol by 0.27 eV), and by 0.7 at most. In a change of those from one species or surface to another it missed by 0.29 eV, or 23% of the changes' mean size. That met our own marks. On the molecules by which we chose the PAW files, r²SCAN's shifts differed on average from those of all-electron PySCF, whose whole core relaxes, by 0.04 eV for N (1%; 8 molecules; 0.02 eV in the final-state part alone) and 0.09 eV for Cu (16%; 3 molecules; 0.10 eV in the final-state part alone). In tests on Al, Cu or Ru, a line moved by 0.02 eV on average and 0.07 at most with the holes twice as far apart, at the same coverage (6 holes, in PBEsol); by 0.01 eV on average and 0.02 at most with a finer k-mesh (6 holes, in PBEsol); by 0.04 eV on average and 0.14 at most with a cutoff of 600 eV and exact projectors (6 holes, in r²SCAN). At the top of a tall species the holes' distance moved one by 0.11 eV. No thicker slab of a metal was tested. No shift of a surface species from a free molecule was checked against measurements, and such a one also has the error of the face's vacuum level. The lines are for this coverage, and include the field of the species in the other cells. In three PBEsol tests outside metals, a quarter of the coverage moved a line by 0.14 to 0.37 eV, or 14 to 27% of the species' change to the vacuum level. A line also depends on its structure: bonds 0.02 Å shorter moved one molecule's Hf 4f by 0.22 eV.", "substrate": {"about": "Its own lines are of a hole in a supercell of 64 atoms of the bulk crystal, at the slab's calculated lattice. The scales' crystals have lattices of their own, so even a pure metal's line can differ a little from the one that sets its scale.", "binding_energy_eV": {"Cu 2p3/2": {"r²SCAN": 932.8, "RPBE": 932.81, "PBEsol": 932.81}}, "clean_face's_work_function_eV": {"r²SCAN": 4.85, "RPBE": 4.61, "PBEsol": 4.92}, "work_function_with_the_species_in_r²SCAN_eV": 4.62}, "lines": [{"line": "N 1s", "atom": "N1", "which_is": "N in NH, bonded to H, and to 3 Cu of the surface", "atoms_like_it_with_itself": 1, "bond_lengths_ang": {"H": [1.01], "surface Cu": [1.88, 1.88, 1.88]}, "height_over_the_clean_face's_outermost_heavy_atom_ang": 1.2, "binding_energy_eV": {"r²SCAN": 396.33, "RPBE": 396.46, "PBEsol": 396.64}, "shifts": [{"from": "free NH3's N bonded to 3 H", "eV": {"r²SCAN": -4.34, "RPBE": -4.45, "PBEsol": -3.96}, "initial-state_part_in_r²SCAN_eV": 1.25, "final-state_part_in_r²SCAN_eV": -5.59}], "in_r²SCAN": {"bader_charge_without_and_with_the_hole_e": [-1.21, -1.23], "species'_gain_of_bader_electrons_with_the_hole": 0.83, "correction_for_the_hole's_images_already_included_eV": 0.0}}, {"line": "Cu 2p3/2", "atom": "Cu2", "which_is": "surface Cu bonded to 9 Cu, and to N of the species", "atoms_like_it_with_itself": 3, "bond_lengths_ang": {"Cu": "2.47 to 2.68", "species N": [1.88]}, "height_over_the_clean_face's_outermost_heavy_atom_ang": 0.1, "binding_energy_eV": {"r²SCAN": 932.55, "RPBE": 932.58, "PBEsol": 932.6}, "shifts": [{"from": "the substrate's own line", "eV": {"r²SCAN": -0.25, "RPBE": -0.23, "PBEsol": -0.22}, "initial-state_part_in_r²SCAN_eV": 0.02, "final-state_part_in_r²SCAN_eV": -0.27}], "in_r²SCAN": {"bader_charge_without_and_with_the_hole_e": [0.21, 0.69], "correction_for_the_hole's_images_already_included_eV": 0.0}}], "agreement_of_the_functionals": {"shifts_whose_sign_they_agree_on": 2, "shifts_whose_sign_they_disagree_on": 0, "their_mean_span": "0.26 eV, or 11% of the shifts' mean size"}, "clean_face's_top_atoms'_binding_energies_in_r²SCAN_eV": ["Cu bonded to 9 Cu, 0.0 Å deep: 932.48", "Cu bonded to 12 Cu, 2.0 Å deep: 932.77"], "structure": {"about": "In Å, with z along the outward normal. The atoms with lines are numbered, and the rest of the species and the slab's nearest atoms follow.", "cell_ang": [[10.07, 0.0, 0.0], [-5.035, 8.721, 0.0], [0.0, 0.0, 19.0]], "atoms": ["N1 0.00 0.00 0.00", "Cu2 1.32 0.78 -1.09", "H 0.00 0.00 1.01", "Cu -0.02 -1.53 -1.09", "Cu -1.34 0.77 -1.08", "Cu 3.79 0.74 -1.19", "Cu 2.52 2.93 -1.19", "Cu 2.50 1.45 -3.19", "Cu -0.01 2.95 -1.20", "Cu 2.53 -1.46 -1.20", "Cu 0.00 1.45 -3.20", "Cu 1.25 -0.72 -3.21", "Cu -2.56 -1.47 -1.20", "Cu -1.25 -0.72 -3.20", "Cu 1.26 3.63 -3.21", "Cu 3.77 -0.72 -3.22"]}, "run_times": ["the ground state of a slab in VASP, in PBEsol and then RPBE and then r²SCAN (66 atoms): 1,201 s on 16 vCPUs (AMD EPYC).", "a core hole of a slab in VASP, in PBEsol and then RPBE and then r²SCAN, 2 runs (66 atoms): 1,506 to 1,537 s each on 16 vCPUs (AMD EPYC)."]}